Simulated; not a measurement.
{"formula": "Ba2B4Se13", "space_group": "P2_1/c", "property": "point defect", "of": {"defect": "N on Se's site", "site": ["Se", "4e", 0.0864, 0.1153, 0.4878]}, "method": {"name": "r²SCAN supercell at one k-point, searched from several starting structures in PBEsol, corrected for its size, and set against HSE06's band edges", "program": "VASP 6.6.1, with our DFT code for the band edges and the permittivity, and pydefect 0.10.1 for the correction", "known_error": "Twenty-four acceptors' levels were 0.26 eV from measured ones on average, and mostly too deep, and localised holes were up to 0.8 eV too deep; formation energies were 0.5 eV off for Schottky and Frenkel pairs, nearly all in halides, and a like calculation of neutral oxygen vacancies was 0.8 eV off."}, "notes": ["N₂ is taken as no richer than at 1000 K and 1 bar, and all else is at 0 K.", "The remaining notes are on the crystal's structure and ground state.", "The gap in r²SCAN is typically 20 to 30% too narrow, by our tests."], "caution": "Some of these results are doubtful; see the notes after them.", "structure": {"cell": {"a": 12.89, "b": 11.791, "c": 13.103, "beta": 103.54}, "sites": [["Ba", "4e", 0.1028, 0.1008, 0.2197], ["Ba", "4e", 0.3624, 0.5909, 0.1081], ["B", "4e", 0.0299, 0.726, 0.0876], ["B", "4e", 0.2167, 0.2204, 0.52], ["B", "4e", 0.2368, 0.7314, 0.2948], ["B", "4e", 0.4842, 0.7269, 0.3993], ["Se", "4e", 0.0395, 0.1501, 0.8381], ["Se", "4e", 0.0864, 0.1153, 0.4878], ["Se", "4e", 0.1026, 0.6823, 0.4905], ["Se", "4e", 0.1323, 0.6254, 0.1951], ["Se", "4e", 0.1655, 0.6734, 0.8915], ["Se", "4e", 0.1849, 0.1131, 0.9844], ["Se", "4e", 0.2821, 0.2061, 0.6777], ["Se", "4e", 0.2976, 0.6422, 0.7144], ["Se", "4e", 0.3107, 0.1433, 0.433], ["Se", "4e", 0.3543, 0.621, 0.3706], ["Se", "4e", 0.419, 0.1545, 0.1857], ["Se", "4e", 0.4415, 0.6087, 0.8637], ["Se", "4e", 0.4552, 0.2255, 0.9426]], "relaxed_in": "r²SCAN", "starting_structure": "a measured one from the Crystallography Open Database"}, "values": {"host_band_gap_eV": 2.25, "stable_charges": null, "transition_levels": [{"charges": "+1/0", "above_valence_band_eV": null, "below_conduction_band_eV": null}, {"charges": "0/-1", "above_valence_band_eV": null, "below_conduction_band_eV": null}], "formation_energy_with_fermi_level_at_valence_band_top_eV": {"+1": null, "0": 3.0, "-1": 3.95}, "formation_energy_with_fermi_level_in_mid_gap_eV": 2.83, "growth_for_these_energies": {"favours_the_defect": "most", "chemical_potentials_from_elements_at_0_K_eV": {"N": -2.06, "Se": 0.0}, "in_equilibrium_with": ["elemental Se", "solid BN from the Materials Project", "solid BaSe₃ from the Materials Project"]}, "unpaired_electrons": {"+1": null, "0": 1, "-1": 0}, "capture_of_a_carrier": {"charge_before": 0, "captures": "electron", "zero_phonon_line_eV": 1.29, "relaxation_energy_eV": 0.48, "mean_phonon_energy_meV": null, "huang_rhys_factor": null, "classical_barrier_to_nonradiative_capture_eV": null, "emission_peak_if_radiative_eV": 0.82, "emission_width_at_300_K_eV": null}}, "ground_state": {"method": "r²SCAN", "program": "our DFT code", "energy_above_hull_meV_per_atom": 0, "magnetic_order": "none"}, "notes_on_the_results": {"notes": ["Charges from +1 to −1 were calculated, in a supercell of 76 atoms whose images lie 11.8 Å apart. There, at one mean-value k-point, away from Γ, VASP relaxed a range of defect structures with PBEsol, and then, with r²SCAN, the best at each charge that the defect held. A relaxation stops, often at its first step in the second functional, once it is predicted to gain under 4 meV more in the first or 8 meV in the second, and that gain is counted. One that runs out of steps may have up to 50 meV left. The size correction (after Kumagai and Oba) uses a static permittivity of 8.4 to 11.1 by axis. Of three sites it is on the one that is lowest at a charge of −1, by 0.69 and 0.89 eV in PBEsol. Its other charges were started only there, and on another site its levels may differ. Of the 13 sites that Se has, only three were calculated.", "Aligned by the mean electrostatic potential, HSE06's valence-band top lies 0.35 eV below r²SCAN's, and its conduction-band bottom 0.29 eV above r²SCAN's, whose gap is 1.61 eV with the supercell's settings. Unless it is said below, a deep level stays put while those edges move, so its depth changes by that edge's shift.", "The level (+1/0) isn't settled, since if the localised hole comes out too deep, it comes out too near the valence band. At the level (0/−1) the hole is localised on a bonded pair of Se that were 2.39 Å apart. Its energy is taken from the orbital that it empties, in the distorted cell with that orbital filled, since r²SCAN would spread it out, and moves with the valence-band top from r²SCAN to HSE06.", "At a charge of −1, it has 2 B at 1.36 to 1.42 Å, where Se had 2 B at 2.05 Å, and lies 0.7 Å off the site, and one Ba atom has moved 1.0 Å off its site. At a charge of +1, it has 2 B at 1.36 to 1.43 Å, where Se had 2 B at 2.05 Å, and lies 0.6 Å off the site, and one Se atom has moved 1.2 Å off its site. At a charge of 0 the defect has the localised hole. It is shared by two Se that were already bonded, and hold 40% and 27% of its orbital. Their bond shortens from 2.39 to 2.29 Å. The first Se's bond to B, of 2.16 Å, lengthens by 1.07 Å, and its 2 bonds to Ba, of 3.41 to 3.52 Å, change by between −0.09 and +0.04 Å. A bond breaks between one B and one Se, which part from 2.16 to 3.22 Å.", "At a charge of 0 the defect can capture an electron from the conduction-band bottom, which frees 1.29 eV. The atoms then move, and give 0.48 eV to phonons, so the emission peaks at 0.82 eV. Of that relaxation, 0.09 eV is the correction for the cell's size, mostly for the ions' polarisation beyond it. The motion and its forces are only those within the cell. By the forces that set off that motion, the phonons' mean energy is 26 meV, and so the Huang–Rhys factor is 18. That makes the band 0.26 eV wide at half its height in the cold, and 0.38 eV at 300 K. The two states' parabolas cross 0.35 eV up, which is the classical barrier to capture without light. The atoms can also come to rest in another structure, as the check of that charge shows. Any error in HSE06's gap passes into these energies. One pair of parabolas doesn't describe a move with two such ends, so the phonons' energy, the Huang–Rhys factor, the width and the barrier can't be trusted. The electron is taken from its band's edge, though by this method it first traps itself in this crystal, by 0.65 eV, which would lower the zero-phonon line by as much. In our tests in GaN, this method's emission peaks were 0.15 to 0.9 eV too low.", "As a check, the structure that traps the hole was relaxed in r²SCAN without it, at a charge of −1. It ended in another structure, level with the state that is counted, or 0.02 eV below it with the size correction. The values leave that gain out.", "Whether the perfect crystal traps a hole as deeply isn't known.", "The charge 0 came out stable by no more than this method's error, so it may not be stable at all. Only the nearest neighbours are listed, so longer bonds may be left out.", "With two or more holes, this defect may have a lower structure than the search found, since the atoms around it can then bond or move in more ways than were tried. So the values that this is likeliest to change aren't given, and the others are for the structures that were found."]}, "run_times": {"this_property": ["Our DFT code, r²SCAN single point (76 atoms, 6 k-points): 21 s on 16 vCPUs (AMD EPYC).", "Our DFT code, HSE06 single point with band energies (76 atoms, 2 k-points, bands at 1 k-point): 45 min on 32 vCPUs (AMD EPYC).", "Our DFT code, r²SCAN single point with band energies (76 atoms, 12 k-points, bands at 4 k-points): 39 s on 16 vCPUs (AMD EPYC).", "Our DFT code, r²SCAN DFPT Γ-point phonons, permittivity and Born charges with their ground state (76 atoms, 8 k-points, further k-points of its own for the field's response): 32 min on 16 vCPUs (AMD EPYC).", "pydefect, finite-size charge corrections, 31 runs: 2 to 7 s each on 4 vCPUs, summing to 95 s.", "Its runs, timed or not, include those on the perfect crystal, and any on an element, but not those behind its hull of competing phases."]}}